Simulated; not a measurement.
{"formula": "TaNbVO6", "space_group": "P-31c", "property": "orbital make-up of the electronic states", "method": {"name": "r²SCAN+U (U = 1 eV on V), with Löwdin's projections of the states", "program": "our DFT code", "known_error": "In our tests on eleven compounds of Cr to Ni, VASP's U, which acts on other orbitals than our DFT code's, gave the d states 1 to 9 points more of the valence edge, in one made the lowest empty state another band's, and moved the d states' centre up by up to 0.4 eV and the anion's p down by up to 0.6 in the five where those were compared, while another choice of orbitals often changes a share by 10 to 60% of itself."}, "notes": ["Our DFT code projects the states on free atoms' orbitals, made orthogonal by Löwdin's method, and our own script averages over energy, so counts and shares are approximate.", "A shell's centre is the mean energy of the middle 80% of its filled states, over all its element's atoms, and its marks are the means around their 10% and 90% points. Its count includes its share of the bonds, so a formally empty shell has one too.", "What a shell has below the lowest energy that is counted, as in the 2s bands of N, O and F, is left out, so its count can be short.", "Energies are from the valence-band top, and states are counted down to −12 eV. A shell may have gaps between its marks, so its centre is a mean and needn't be a level. Weight in a distant band can pull a mark far out, and the centre too.", "The U lowers the filled states of the shell that it acts on and raises the empty ones, so these figures depend on its size.", "The shares of the highest filled and the lowest empty state are means over any states that are degenerate with them. Those within 0.3 eV can differ, since a flatter band nearby can outweigh that state.", "The rest of the states lies in shells that aren't named, such as most elements' outer s, or in no orbital, as between the atoms. Most metals' empty p shells aren't projected on, so their neighbours' counts and shares take in part of that weight.", "These states are calculated without spin–orbit coupling, which would split Ta 5d.", "The remaining notes are on the crystal's structure and ground state.", "In our tests on oxides, the gap in r²SCAN with a U missed measured ones by 0.5 eV on average, and was about as often too wide as too narrow.", "r²SCAN+U can choose the wrong magnetic order, or give one to a crystal that really has none."], "structure": {"cell": {"a": 5.063, "c": 9.055}, "sites": [["Ta", "2c", "1/3", "2/3", 0.25], ["Nb", "2b", 0, 0, 0], ["V", "2d", "2/3", "1/3", 0.25], ["O", "12i", 0.0162, 0.3318, 0.1265]], "relaxed_in": "r²SCAN+U (U = 1 eV on V)", "starting_structure": "a calculated one from the Alexandria database"}, "values": {"filled_shells": {"Ta 5d": {"electrons_per_atom": 2.4, "centre_eV": -6.08, "lower_mark_eV": -7.5, "upper_mark_eV": -3.0}, "Nb 4d": {"electrons_per_atom": 2.5, "centre_eV": -6.06, "lower_mark_eV": -7.6, "upper_mark_eV": -2.6}, "V 3d": {"electrons_per_atom": 3.4, "centre_eV": -1.39, "lower_mark_eV": -5.8, "upper_mark_eV": -0.1}, "O 2p": {"electrons_per_atom": 4.9, "centre_eV": -4.87, "lower_mark_eV": -7.2, "upper_mark_eV": -3.1}}, "shares_within_0.3_eV_of_the_valence_band_top_percent": {"V 3d": 77, "O 2p": 13, "Nb 4d": 5, "Ta 5d": 4, "the rest": 1}, "shares_within_0.3_eV_of_the_conduction_band_bottom_percent": {"Nb 4d": 55, "Ta 5d": 30, "O 2p": 8, "V 3d": 5, "the rest": 2}, "shares_of_the_highest_filled_state_percent": {"V 3d": 80, "O 2p": 14, "Nb 4d": 3, "Ta 5d": 2, "the rest": 1}, "shares_of_the_lowest_empty_state_percent": {"Nb 4d": 59, "Ta 5d": 32, "O 2p": 4, "V 3d": 4, "the rest": 1}}, "ground_state": {"method": "r²SCAN+U", "program": "our DFT code", "energy_above_hull_meV_per_atom": 39, "magnetic_order": "antiferromagnetic"}, "run_times": {"this_property": ["Our DFT code, r²SCAN+U single point with density of states (36 atoms, 96 k-points, 462-point k-mesh for the density of states, spin-polarised): 3.2 min on 16 vCPUs (AMD EPYC)."]}}